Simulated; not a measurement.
{"formula": "EuCo2Al9", "space_group": "P6/mmm", "property": "magnetic moments under pressure", "method": {"name": "r²SCAN, from cells of slightly less and more volume with the shape and atoms relaxed, at 0 K", "program": "dft", "known_error": "In our tests of r²SCAN on three strongly magnetic metals, the net moment's fall with pressure was within 12% of the measured one in two of them, but three times too small in YFe₂, and in 29 crystals whose d ln m/d ln V was 1 or more, another meta-GGA found no magnetic order in half, and typically differed by a factor of two in the rest."}, "notes": ["The remaining notes are on the crystal's structure and ground state.", "r²SCAN puts Eu's filled 4f levels too high, which narrows the gap of a compound of divalent Eu or closes it, and its volume can be 5% too small.", "r²SCAN can choose the wrong magnetic order in a metal."], "caution": "The crystal's structure or ground state is in some doubt; see the notes after the results.", "structure": {"cell": {"a": 7.818, "c": 3.882}, "sites": [["Eu", "1a", 0, 0, 0], ["Co", "2c", "1/3", "2/3", 0], ["Al", "3f", 0.5, 0, 0], ["Al", "6m", 0.2141, 0.4282, 0.5]], "relaxed_in": "r²SCAN", "starting_structure": "a measured one from the Crystallography Open Database"}, "values": {"log_moment_slope_with_log_volume": 0.0, "hydrostatic_bulk_modulus_GPa": 92.4}, "ground_state": {"method": "r²SCAN", "program": "dft", "energy_above_hull_meV_per_atom": 0, "magnetic_order": "ferromagnetic", "kind_of_order_is_decided_in_this_method": false}, "notes_on_the_results": {"notes": ["With 2% less and more volume (steps of 0.02 in ln V), and the shape and atoms relaxed, in the same magnetic order, the pressure changes by +1.93 and −1.77 GPa, which is a bulk modulus of 92.4 GPa. Each 1% of volume changes a by 0.33% and c by 0.34%.", "The integral of the spin density's size, which is 0.61 μB per atom, changes by +0.02% when squeezed and by 0.00% when stretched, so d ln m/d ln V is 0.00. The net moment changes by −0.007 and +0.007 μB per formula unit.", "The remaining notes are on the crystal's structure and ground state.", "The magnetic order is undecided, since the lowest states are too close to rank with confidence."]}, "run_times": {"this_property": ["r²SCAN relaxation in a fixed cell, 5 runs (12 atoms, 637 k-points, spin-polarised): from 12 s (1 step) to 25 s (3 steps) on 16 vCPUs (AMD EPYC), summing to 93 s."]}}